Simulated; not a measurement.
{"formula": "YRh4B4", "space_group": "P4_2/nmc", "property": "barrier to an atom's migration", "of": {"atom": "B", "mechanism": "interstitial", "path": "the easiest"}, "method": {"name": "r²SCAN in a supercell, on paths from nudged elastic bands in the learned potential PET-MAD", "program": "The DFT code, with UPET 0.3.1 and ASE 3.30 for the paths", "known_error": ""}, "notes": ["The barrier is the least energy, above the lowest form of one isolated interstitial, at which the hops that were found join into an endless path. The energy to make the interstitial, its binding to other defects, and zero-point motion are left out.", "The supercell has 72 atoms and repeats every 10.6 Å, with the crystal's lattice held. The interstitial is neutral, since the crystal is a metal.", "The potential's own figures, the hops' lengths and the size corrections come from structures that the learned potential PET-MAD relaxed and DFT didn't. The potential was trained on r²SCAN.", "Each energy has its own size correction, for the strain between the defect and its periodic copies, which the potential finds in a cell of 288 atoms.", "The search follows a limited number of forms and hops, and can miss a lower path.", "Fixed settings of the search for hops, unless a run says otherwise: BFGS relaxes the defect's forms to 0.015 eV/Å or for 150 steps, whichever comes first. Each hop is first relaxed halfway along, in up to 5 of the roomiest ways past the atoms in between. Only hops that may bear on a barrier, and a few more, get a band, by one of those ways. Another way gets one only if its middle lies below that band's top, so a lower way can be missed. A band starts with 5 to 9 images between its ends, and has springs of 1 eV/Å² and the improved tangent. FIRE moves it to 0.3 eV/Å or for 25 steps, and then, with its top image climbing and looser limits for the others, to 0.04 eV/Å or for 80 steps. A band that passes a resting place is split there. A top image that hasn't settled is then moved on its own, by BFGS. A hop is given up if its ends relax to other places, if over 0.12 eV/Å is left on its top image, or if an atom jumps over 2.2 Å between images. In a larger cell BFGS relaxes each form and saddle to 0.01 eV/Å or for 110 steps, with a saddle kept from moving along its unstable mode, or along its band if none is found. It counts as lost there if its fastest atom's distance to one of its 4 nearest neighbours changes by over 0.3 Å. Any band still running 120 minutes into the search is stopped, and so is any relaxation at 180 minutes.", "Fixed settings of the denser bands in PET-MAD: up to 12 hops that still have no saddle, and may decide the easiest path or the barrier that was asked for, get such bands from two starts, and keep the lower. Those have 7 to 35 images between their ends, whatever number the run has set, and springs of 5 eV/Å². FIRE moves them whole for up to 250 steps, and only then do their top images climb, by BFGS. They are given up 220 minutes into the search, and in this potential the search's other two limits on time are 180 minutes longer than usual.", "Fixed settings of DFT's correction of a hop: it takes up to 10 quasi-Newton steps, which start from the potential's force constants and move no atom over 0.2 Å. They end once the next is predicted to change the energy by under 0.02 eV, or 0.06 after the last that is allowed, and that change is added. A saddle whose first forces reach 0.15 eV/Å (rms) is also tested by a step off it, if any step is left.", "The remaining notes are on the crystal's structure and ground state.", "A real form can lie above another if it is made at high pressure or temperature. DFT can also misrank two forms, as r²SCAN puts rutile above anatase, and hcp Co above bcc."], "caution": "The crystal's structure or ground state is in some doubt; see the notes after the results.", "structure": {"origin_choice": 2, "cell": {"a": 5.309, "c": 7.416}, "sites": [["Y", "2a", 0.75, 0.25, 0.75], ["Rh", "8g", 0.25, 0.5016, 0.6047], ["B", "8g", 0.25, 0.0799, 0.9003]], "relaxed_in": "r²SCAN", "starting_structure": "a measured one from the Crystallography Open Database"}, "values": {"barrier_eV": 0.34, "path_crosses_the_crystal": "in the ab plane", "hops_calculated_in_DFT": [{"between": "two like forms of the interstitial", "atoms_move_by_Å": [2.36, 1.5, 0.91, 0.82], "saddle_above_the_lowest_form_eV": 0.34}, {"between": "two like forms of the interstitial", "atoms_move_by_Å": [1.6, 0.91, 0.91], "saddle_above_the_lowest_form_eV": 0.36}], "neighbours_of_the_atom_that_moves_farthest": {"at_the_limiting_saddle": "2 B at 1.70 Å and 2 Rh at 1.95 Å", "nearest_other_atom_there": "Y at 2.69 Å", "nearest_B_when_it_is_on_its_lattice_site": "1 at 1.81 Å"}, "size_correction_in_the_barrier_eV": -0.11, "by_the_learned_potential_alone": {"barrier_eV": 0.56, "energies_along_the_limiting_hop_without_size_correction_eV": [0.03, 0.08, 0.11, 0.12, 0.08, 0.24, 0.63, 0.12, 0.01], "limiting_hop_bows_by_Å": 0.2}}, "ground_state": {"method": "r²SCAN", "program": "dft", "energy_above_hull_meV_per_atom": 19, "magnetic_order": "none"}, "notes_on_the_results": {"notes": ["As the potential relaxes it, without DFT, the interstitial is a pair of B atoms 1.70 Å apart, in place of one on a site of B.", "The path passes a resting place that DFT didn't calculate, and that the potential, on a structure that it alone relaxed, puts within 0.08 eV of the lowest form. If DFT had it lower than that form, the barrier would be higher by the difference. The path that was followed crosses the crystal along ⟨110⟩. With other hops, which only the potential followed here and puts no higher than the limiting one, a path crosses the crystal in the ab plane.", "In the potential, and before any correction for the cell's size, the limiting hop has a resting place on the way, 0.55 eV below the saddle.", "On the potential's interstitial and saddle, r²SCAN found forces of 0.14 eV/Å (rms). Relaxing them in r²SCAN moved atoms by up to 0.19 Å. That took 4 steps for the interstitial and 3 steps for the saddle.", "Of 33 candidate hops, the potential has a finished band for 16. The search dropped 2 of the 33 beforehand, for lying over about 5 eV halfway or for sliding to another resting place. With no correction for the cell's size, it has the limiting hop's top at 0.63 eV. The lowest hops that this calculation left to the potential are one in which 3 atoms move together, by 1.10, 0.82 and 0.82 Å, with its top at 0.11 eV; one in which 3 atoms move together, by 0.82, 0.82 and 0.79 Å, at 0.18 eV; one in which the interstitial only turns in place, 2 atoms moving by 1.15 and 0.77 Å, at 0.28 eV. Those with no finished band include one in which 4 atoms move, by 3.37, 1.50, 0.91 and 0.82 Å, whose roughly relaxed middle lies at 0.90 eV.", "No barrier is given for all three directions, since the search in the learned potential failed to reach the saddle of a hop that may decide the barrier, and a second search, in PET-OMat, gave no sound path either.", "In the supercell the potential has 0.63 eV for the saddle that limits its own easiest path, and on the same structures, with no atom moved, a second potential, PET-OMat, has 0.58 eV.", "The remaining notes are on the crystal's structure and ground state.", "Another structure of this formula, one built by analogy with a form of YIr₄B₄, in space group P4_2/n, lies 13 meV per atom below the crystal."]}, "run_times": {"this_property": ["The learned potential PET-MAD, relaxations and nudged elastic bands for an interstitial's hops, then single points of the smaller cell in PET-OMat (73 atoms, at least 16 paths, minima and saddles relaxed again with 289 atoms): 4.4 h on 16 vCPUs (AMD EPYC).", "The learned potential PET-MAD, finite-difference Hessian to precondition DFT's steps, 3 runs (73 atoms): 93 to 96 s each on 4 vCPUs (AMD EPYC), summing to 4.8 min.", "r²SCAN single point, 13 runs (73 atoms, 75 k-points): 68 s to 2.7 min each on 16 vCPUs (AMD EPYC), summing to 23 min.", "Together these used 76 vCPU-hours."]}}